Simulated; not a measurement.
{"formula": "La3Nb2P2N4", "space_group": "I4/mmm", "property": "relaxed structure and formation energy", "method": {"name": "r²SCAN", "program": "dft", "known_error": "On compounds other than oxides and halides in our tests, it missed measured formation enthalpies by 0.06 eV per atom and volumes by 1.6% on average. Its competing phases and elements may have used any of our builds. Put on one zero, their energies agreed within 0.13 meV per atom in nine of ten, but about one magnetic run in fifty ended in another state."}, "notes": ["A learned potential took the relaxation's first steps, and DFT finished it. No distortion of lower symmetry was looked for, except any that an order of spins or orbitals brings, so the crystal may be unstable against one.", "The hull is built from a list of measured and predicted phases of these elements, in the same method. Most of those were relaxed by a learned potential and then loosely by DFT, which in a few left the potential's cell as it was.", "In our tests the cohesive energies of 22 transition metals missed by 0.4 eV per atom on average, and a compound carries its elements' errors in proportion.", "The states at the Fermi level are averaged over about 0.1 eV.", "A label such as La1 counts that element's sites, in the structure's order.", "Our list of phases has no other structure of this formula, so none was compared."], "values": {"formation_energy_eV_per_atom": -1.486, "energy_above_hull_meV_per_atom": 81, "cohesive_energy_eV_per_atom": 6.08, "band_gap_eV": 0.0, "states_at_fermi_level_per_eV_per_atom": 0.2, "unenhanced_sommerfeld_coefficient_mJ_per_K2_per_mol_of_atoms": 0.47, "density_g_per_cm3": 6.25, "volume_Å3_per_atom": 17.39, "magnetic_order": "none", "dimensions_of_bonding": 3, "is_polar": false, "nearest_neighbours_Å": {"Nb–N": 2.09, "Nb–P": 2.42, "La–N": 2.68}, "neighbours": {"La1": "8 N at 2.68 Å [LaN₈ cube]", "La2": "4 N at 2.86 Å and 5 P (4 at 3.02 and 1 at 3.09 Å)", "Nb": "4 N at 2.09 Å and 1 P at 2.42 Å [NbN₄P square pyramid]", "P": "1 Nb at 2.42 Å and 5 La (4 at 3.02 and 1 at 3.09 Å)", "N": "2 Nb at 2.09 Å (166° apart) and 4 La (2 at 2.68 and 2 at 2.86 Å)"}, "shortest_distances_of_other_pairs_Å": {"La–Nb": 3.39, "La–La": 3.65, "Nb–Nb": 3.9}, "lowest_mixture_of_other_formulas": [{"formula": "La3Nb2N6", "space_group": "I4/mmm", "share_of_atoms": 0.36, "formation_energy_eV_per_atom": -1.561, "structure_is_from": "the Materials Project"}, {"formula": "LaP", "space_group": "Fm-3m", "share_of_atoms": 0.32, "formation_energy_eV_per_atom": -1.823, "structure_is_from": "the Materials Project"}, {"formula": "NbN", "space_group": "P-62m", "share_of_atoms": 0.233, "formation_energy_eV_per_atom": -1.338, "structure_is_by_analogy": true}, {"formula": "La2P3N7", "space_group": "C2/c", "share_of_atoms": 0.087, "formation_energy_eV_per_atom": -1.26, "structure_is_by_analogy": true}], "energy_above_that_mixture_meV_per_atom": 81}, "structure": {"cell": {"a": 4.15, "c": 22.219}, "sites": [["La", "2a", 0, 0, 0], ["La", "4e", 0, 0, 0.1645], ["Nb", "4e", 0, 0, 0.4122], ["P", "4e", 0, 0, 0.3034], ["N", "8g", 0, 0.5, 0.0761]], "relaxed_in": "r²SCAN", "before_relaxation": {"source": "a calculated one from the Alexandria database", "space_group": "I4/mmm", "cell": {"a": 4.171, "c": 22.141}, "sites": [["La", "2a", 0, 0, 0], ["La", "4e", 0, 0, 0.165], ["Nb", "4e", 0, 0, 0.412], ["P", "4e", 0, 0, 0.3025], ["N", "8g", 0, 0.5, 0.076]]}}, "notes_on_the_results": {"notes": ["Through its 8 N, La1 shares faces with 2 La, edges with 4 La and 8 Nb, and corners with 8 La. Through its 5 P and 4 N, La2 shares faces with 5 La and 4 Nb, edges with 4 La, and corners with 8 La and 1 Nb. Through its 1 P and 4 N, Nb shares faces with 4 La, edges with 4 La, and corners with 1 La and 4 Nb (Nb–N–Nb 166°).", "The formation energy is relative to double hcp La, bcc Nb, black P (measured enthalpies usually start from red P or else from white P, which lies higher) and N₂ molecules.", "No lower state came from starting with parallel spins."]}, "run_times": {"relaxation_and_ground_state": ["The learned potential PET-MAD, first guess at the structure, which DFT may not use (11 atoms): 15 s on 4 vCPUs (AMD EPYC).", "r²SCAN single point, 5 runs (11 atoms): from 7 s (243 k-points, light settings) to 19 s (576 k-points) on 4 vCPUs, summing to 61 s.", "r²SCAN relaxation, 2 runs (11 atoms): 7 s (243 k-points, 6 steps) and 13 s (576 k-points, 4 steps) on 16 vCPUs (AMD EPYC).", "r²SCAN single point with band energies (11 atoms, 256 k-points, bands at 106 k-points): 9 s on 16 vCPUs (AMD EPYC).", "Together these used 13 vCPU-minutes."]}}